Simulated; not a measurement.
{"formula": "TmFe6Ga6", "space_group": "Immm", "property": "plasma frequency and Fermi velocity", "method": {"name": "r²SCAN", "program": "Our DFT code and BoltzTraP2 26.3.1", "known_error": "In our tests on 28 metals, its plasma frequencies missed the measured ones by 13% in the median and were mostly too high, most of all in the magnets Fe and FeSn, at 1.7 and 2.6 times the measured."}, "notes": ["BoltzTraP2 interpolated the bands from 3357 irreducible k-points. The sums over the Fermi surface are at 300 K, without spin–orbit coupling. The plasma frequency is Drude's, unscreened. All electrons are taken to have one mean free path λ, which isn't calculated. Correlations that make electrons heavier are left out.", "These are the figures of the magnetic order that is given, and can change much with that order.", "The remaining notes are on the crystal's structure and ground state.", "Tm is calculated as trivalent, with its 4f electrons held in the core, so their moment and levels are left out. Its PAW file is pslibrary's, regenerated with an added f projector that was set by agreement with VASP.", "r²SCAN can give a metal moments that are too large, or that the real one lacks, and can choose the wrong order."], "structure": {"cell": {"a": 4.998, "b": 8.512, "c": 8.594}, "sites": [["Tm", "2a", 0, 0, 0], ["Fe", "4h", 0, 0.258, 0.5], ["Fe", "8k", 0.25, 0.25, 0.25], ["Ga", "4g", 0, 0.3328, 0], ["Ga", "4i", 0, 0, 0.3447], ["Ga", "4j", 0.5, 0, 0.1854]], "relaxed_in": "r²SCAN", "starting_structure": "a calculated one from the Materials Project"}, "values": {"plasma_frequency_eV": 3.1, "rms_fermi_velocity_1e5_m_per_s": 3.7, "resistivity_times_mean_free_path_1e-16_ohm_m2": 22.6, "lowest_plasma_frequency_eV": 2.5, "highest_plasma_frequency_eV": 3.92, "resistivity_times_mean_free_path_along_best_axis_1e-16_ohm_m2": 16.8, "resistivity_times_mean_free_path_along_worst_axis_1e-16_ohm_m2": 29.2, "spin_polarisation_of_current_percent": 68}, "ground_state": {"method": "r²SCAN", "program": "our DFT code", "energy_above_hull_meV_per_atom": 0, "magnetic_order_without_4f_moments": "ferromagnetic"}, "notes_on_the_results": {"notes": ["The plasma frequency is 3.92 eV along b, 2.69 along a and 2.50 along c, with a root mean square of 3.10.", "The resistivity times λ is 16.8 × 10⁻¹⁶ Ω m² along b, 25.7 along a and 29.2 along c, with a harmonic mean of 22.6.", "The mean plasma frequency is 2.84 eV for the majority spin and 1.23 eV for the minority spin, which add in squares. In these sums the two spins have 0.30 and 0.08 states per eV and atom, with root-mean-square velocities of 3.84 and 3.15 × 10⁵ m/s. With one relaxation time, the current's spin polarisation is 68%, in favour of the majority spin."]}, "run_times": {"this_property": ["Our DFT code, r²SCAN single point with band energies, 17 runs (13 atoms, 576 k-points, spin-polarised): from 26 s (bands at 72 k-points) to 75 s (bands at 415 k-points) on 16 vCPUs (AMD EPYC), summing to 16 min.", "BoltzTraP2, band interpolation and Boltzmann transport, 4 runs (13 atoms): from 7 s (15 bands, 72 irreducible k-points) to 13 s (16 bands, 1,245 irreducible k-points) on 4 vCPUs (AMD EPYC), summing to 34 s.", "BoltzTraP2, band interpolation and Boltzmann transport (13 atoms, 16 bands, 3,357 irreducible k-points): 38 s on 32 vCPUs (Intel Xeon).", "Together these used 4.6 vCPU-hours."]}}